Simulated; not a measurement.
{"formula": "HgGa2TeSe3", "space_group": "P1", "property": "relaxed structure and formation energy", "method": {"name": "r²SCAN+rVV10", "program": "dft"}, "notes": ["A learned potential took the relaxation's first steps, and DFT finished it. No distortion of lower symmetry was looked for, except any that an order of spins or orbitals brings, so the crystal may be unstable against one.", "The values with spin–orbit coupling rest on a further run, with no atom moved. All the others leave it out.", "The hull is built from a list of measured and predicted phases of these elements, in the same method. Most of those were relaxed by a learned potential and then loosely by DFT, which in a few left the potential's cell as it was.", "A label such as Ga1 counts that element's sites, in the structure's order.", "Our list of phases has no other structure of this formula, so none was compared.", "The gap in r²SCAN+rVV10 is typically 20 to 30% too narrow, by our tests.", "With spin–orbit coupling a gap in r²SCAN+rVV10 is usually too narrow, so it needn't be nearer the real one than the gap without."], "values": {"formation_energy_eV_per_atom": -0.526, "energy_above_hull_meV_per_atom": 16, "cohesive_energy_eV_per_atom": 3.01, "band_gap_eV": 1.23, "gap_is_direct": true, "least_direct_gap_eV": 1.23, "density_g_per_cm3": 6.16, "volume_Å3_per_atom": 27.15, "magnetic_order": "none", "formation_energy_with_spin_orbit_eV_per_atom": -0.528, "band_gap_with_spin_orbit_eV": 1.11, "least_direct_gap_with_spin_orbit_eV": 1.11, "dimensions_of_bonding": 3, "is_polar": true, "nearest_neighbours_Å": {"Ga–Se": 2.42, "Ga–Te": 2.61, "Hg–Se": 2.68}, "neighbours": {"Hg": "3 Se (2 at 2.68 and 1 at 2.69 Å) and 1 Te at 2.77 Å [HgSe₃Te tetrahedron]", "Ga1 and Ga2": "3 Se at 2.42 to 2.43 Å and 1 Te at 2.61 to 2.62 Å [GaSe₃Te tetrahedron, angles 101 to 122°]", "Te": "2 Ga at 2.61 and 2.62 Å and 1 Hg at 2.77 Å", "Se1, Se2 and Se3": "2 Ga at 2.42 to 2.43 Å (109 to 110° apart) and 1 Hg at 2.68 to 2.69 Å"}, "shortest_distances_of_other_pairs_Å": {"Ga–Ga": 3.95, "Hg–Ga": 3.99}, "lowest_mixture_of_other_formulas": [{"formula": "Ga2Se3", "space_group": "Cc", "share_of_atoms": 0.714, "formation_energy_eV_per_atom": -0.694, "structure_is_from": "the Materials Project"}, {"formula": "HgTe", "space_group": "F-43m", "share_of_atoms": 0.286, "formation_energy_eV_per_atom": -0.161, "structure_is_from": "the Materials Project"}], "energy_above_that_mixture_meV_per_atom": 16}, "structure": {"cell": {"a": 5.831, "b": 5.909, "c": 6.815, "alpha": 114.13, "beta": 114.33, "gamma": 91.31}, "sites": [["Hg", "1a", 0, 0, 0], ["Ga", "1a", 0.5065, 0.4862, 0.9932], ["Ga", "1a", 0.7635, 0.2626, 0.5071], ["Te", "1a", 0.3946, 0.8547, 0.2905], ["Se", "1a", 0.1358, 0.1278, 0.722], ["Se", "1a", 0.5944, 0.5953, 0.7219], ["Se", "1a", 0.8806, 0.4085, 0.2689]], "relaxed_in": "r²SCAN+rVV10", "before_relaxation": {"source": "a calculated one from the Open Quantum Materials Database", "space_group": "P1", "cell": {"a": 5.934, "b": 6.03, "c": 6.924, "alpha": 113.88, "beta": 114.13, "gamma": 91.48}, "sites": [["Hg", "1a", 0, 0, 0], ["Ga", "1a", 0.5073, 0.4862, 0.9938], ["Ga", "1a", 0.7654, 0.2609, 0.5078], ["Te", "1a", 0.3964, 0.8551, 0.2897], ["Se", "1a", 0.1384, 0.1292, 0.7219], ["Se", "1a", 0.599, 0.5929, 0.7219], ["Se", "1a", 0.88, 0.4058, 0.2671]]}}, "notes_on_the_results": {"notes": ["Through its 1 Te and 3 Se, Hg shares corners with 8 Ga. Through its 1 Te and 3 Se, each Ga shares corners with 4 Hg and 4 Ga (Ga–Se/Te–Ga 107 to 110°).", "The formation energy is relative to solid Hg, α-Ga, trigonal Te and trigonal Se.", "No moments survive from a start with parallel spins.", "The band gap is direct, at Γ."], "on_the_method": {"known_error": "On compounds with a large volume per atom in our tests, it missed measured formation enthalpies by 0.06 eV per atom and volumes by 1.7% on average. Its competing phases and elements may have used any of our builds. Put on one zero, their energies agreed within 0.13 meV per atom in nine of ten, but about one magnetic run in fifty ended in another state."}}, "run_times": {"relaxation_and_ground_state": ["The learned potential PET-MAD, first guess at the structure, which DFT may not use (7 atoms): 13 s on 4 vCPUs (AMD EPYC).", "r²SCAN+rVV10 single point, 2 runs (7 atoms): 14 s (36 k-points) and 42 s (4×4×4 k-mesh, spin-polarised) on 4 vCPUs (Intel Xeon).", "r²SCAN+rVV10 single point (7 atoms, 252 k-points): 19 s on 16 vCPUs (Intel Xeon).", "r²SCAN+rVV10 relaxation (7 atoms, 4×4×4 k-mesh, 6 steps): 10 s on 16 vCPUs (Intel Xeon).", "r²SCAN+rVV10 single point with band energies (7 atoms, 4×4×4 k-mesh, bands at 196 k-points): 29 s on 16 vCPUs (Intel Xeon).", "r²SCAN+rVV10 single point with band energies (7 atoms, 4×4×4 k-mesh, bands at 7 k-points): 20 s on 4 vCPUs (Intel Xeon).", "r²SCAN+rVV10+SOC single point with band energies, 2 runs (7 atoms, 36 k-points): 17 s (bands at 12 k-points) and 21 s (with a search for the band edges over many further k-points) on 16 vCPUs (Intel Xeon).", "Together these used 32 vCPU-minutes."]}}